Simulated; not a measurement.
{"material": "AlN with Sc on 50% of the cation sites, stress-free", "series": ["AlN with n Sc on cation sites, in a cell of 48 formula units, stress-free: the number n changes", "AlN with 24 X on cation sites, in a cell of 48 formula units, stress-free: the element X changes", "AlN with 24 Sc on cation sites, in a cell of 48 formula units, stress-free: the dopants' arrangement changes"], "method": "Plane-wave PAW DFT in our DFT code, with static nuclei, in a neutral periodic cell of 48 formula units, Al24Sc24N48. Structures were searched with the learned potential PET-MAD, which also proposed the steps, and relaxed on r²SCAN+rVV10's forces at the k-point (¼, ¼, ¼). Values in r²SCAN, PBEsol and LDA are each relaxed again in that functional, on its own lattice, and HSE06's are single points on the r²SCAN+rVV10 structures. Energies, gaps and charges are taken on four k-points that include Γ, after a search for lower electronic states, which also tries spin in the main method, and in the others if the gap is narrow. A gap is between the last filled and the first empty level there, a defect's included. The smooth cutoff is centred at 570 eV, or 510 eV in HSE06. The cell's size and c/a are free, and it keeps its hexagonal or cubic shape. The cations are in one fixed quasi-random arrangement. Coordinations are Hoppe's effective ones, with their weighted bond lengths. The layered structure is the wurtzite's own cell, relaxed with each column's mean buckling held at zero, so it needn't be a minimum. Rock salt and zinc blende have a quasi-random arrangement of their own. Two cells' levels are lined up by the mean electrostatic potential at their N atoms. There is no vibrational, surface or interface energy.", "known_errors": ["The checks against measurements give mean differences, for r²SCAN+rVV10 unless another method is named. Our marks were set beforehand. A value's is in brackets, and changes between compositions or stresses have to be within 50% of their size, with 80% going the right way.", "The lattice constant a, against AlScN and GaScN films: 0.8% off on 13 values (mark 1%); the changes are 31% off; 9 of 9 go the right way. This met our marks.", "The ratio c/a, against AlScN, AlBN, GaScN and ZnMgO films: 0.9% off on 20 values (mark 1.5%); the changes are 33% off; 12 of 12 go the right way. This met our marks.", "The HSE06 gap, against AlScN, AlBN, AlYN and ZnMgO films: 12% off on 13 values (mark 10%); the changes are 39% off; 7 of 8 go the right way. This missed our marks.", "The dopant's share past which rock salt is lower than wurtzite, against where it first appears in films: 33% off on 4 values (mark 25%). This missed our marks. It's 49% against 35 to 40% in AlScN, 37% against 58% in ZnMgO, and 19% against 30% in AlCrN.", "Other dopants weren't checked, nor the effects of vacancies or strain.", "VASP's r²SCAN+rVV10 differs by 1% on 7 energies (of 339 meV per formula unit on average).", "In undoped crystals, on 33 energies (of 350 meV per formula unit on average), the differences from the RPA are 3% for r²SCAN+rVV10, 5% for r²SCAN, 9% for PBEsol, 6% for LDA and 4% for HSE06.", "A doped cell's stress-free phases are searched twice, the second time harder. So a lower form may remain.", "Another quasi-random arrangement of the dopants changed 36 energies between phases by 5% on average, and 27 meV per formula unit at most."], "doubts": ["Some of these results are doubtful; see the notes after them."], "energy_over_the_wurtzite_phase_meV_per_formula_unit": {"layered hexagonal (held flat)": {"r²SCAN+rVV10": 12.8, "r²SCAN": 21.2, "HSE06": 12.0, "methods_agree_on_the_sign": "yes among these, but the wurtzite phase isn't kept in PBEsol and LDA"}, "rock salt": {"r²SCAN+rVV10": -5.9, "r²SCAN": 39.4, "HSE06": 10.5, "methods_agree_on_the_sign": "no among these, but the wurtzite phase isn't kept in PBEsol and LDA"}, "zinc blende": {"r²SCAN+rVV10": 151.9, "r²SCAN": 146.8, "HSE06": 152.8, "methods_agree_on_the_sign": "yes among these, but the wurtzite phase isn't kept in PBEsol and LDA"}}, "lowest_of_these": {"r²SCAN+rVV10": "rock salt", "r²SCAN": "wurtzite", "HSE06": "wurtzite"}, "changes": {"from": "AlN, stress-free", "the layered hexagonal (held flat) phase's energy over the wurtzite phase's, in meV per formula unit": {"r²SCAN+rVV10": -204.6, "r²SCAN": -206.2, "HSE06": -203.9, "methods_agree_on_the_sign": "yes among these, but the wurtzite phase isn't kept in PBEsol and LDA"}, "the rock salt phase's energy over the wurtzite phase's, in meV per formula unit": {"r²SCAN+rVV10": -306.8, "r²SCAN": -302.8, "HSE06": -279.9, "methods_agree_on_the_sign": "yes among these, but the wurtzite phase isn't kept in PBEsol and LDA"}, "the zinc blende phase's energy over the wurtzite phase's, in meV per formula unit": {"r²SCAN+rVV10": 104.0, "r²SCAN": 98.5, "HSE06": 100.5, "methods_agree_on_the_sign": "yes among these, but the wurtzite phase isn't kept in PBEsol and LDA"}, "the wurtzite phase's gap, in eV": {"r²SCAN+rVV10": -2.11, "r²SCAN": -1.86, "HSE06": -2.03, "methods_agree_on_the_sign": "yes among these, but the wurtzite phase isn't kept in PBEsol and LDA"}, "the wurtzite phase's last filled and first empty levels, in eV": {"HSE06": [0.42, -1.61]}}, "phases": {"wurtzite": {"search": "PET-MAD relaxed 51 starts, of which 51 kept this phase, and r²SCAN+rVV10 refined 2.", "r²SCAN+rVV10": {"a_A": 3.385, "c_A": 4.816, "c_over_a": 1.423, "mean_u": 0.4208, "least_and_most_buckling_of_a_column_A": [0.19, 0.52], "volume_per_cation_site_A3": 23.89, "by_element": {"Al": {"coordination": 3.9, "bond_A": 1.914, "bader_charge_e": 2.49}, "Sc": {"coordination": 4.1, "bond_A": 2.097, "bader_charge_e": 1.88}, "N": {"coordination": 3.8, "bond_A": 1.985, "bader_charge_e": -2.19}}}, "r²SCAN": {"a_A": 3.377, "c_A": 4.881}, "gap_eV": {"r²SCAN+rVV10": 2.78, "r²SCAN": 3.04, "HSE06": 3.6}}, "layered hexagonal (held flat)": {"r²SCAN+rVV10": {"a_A": 3.498, "c_A": 4.344, "c_over_a": 1.242, "mean_u": 0.5, "least_and_most_buckling_of_a_column_A": [0.0, 0.0], "volume_per_cation_site_A3": 23.01, "by_element": {"Al": {"coordination": 4.5, "bond_A": 1.988, "bader_charge_e": 2.5}, "Sc": {"coordination": 4.8, "bond_A": 2.126, "bader_charge_e": 1.88}, "N": {"coordination": 4.6, "bond_A": 2.049, "bader_charge_e": -2.19}}}, "r²SCAN": {"a_A": 3.503, "c_A": 4.351}, "PBEsol": {"a_A": 3.499, "c_A": 4.324}, "LDA": {"a_A": 3.472, "c_A": 4.285}, "gap_eV": {"r²SCAN+rVV10": 1.41, "r²SCAN": 1.43, "PBEsol": 1.01, "LDA": 0.93, "HSE06": 2.19}, "last_filled_and_first_empty_levels'_shifts_from_the_wurtzite_phase_eV": {"HSE06": [0.91, -0.49]}}, "rock salt": {"search": "PET-MAD relaxed 51 starts, of which 51 kept this phase, and r²SCAN+rVV10 refined 2.", "r²SCAN+rVV10": {"a_A": 4.291, "volume_per_cation_site_A3": 19.75, "by_element": {"Al": {"coordination": 5.8, "bond_A": 2.093, "bader_charge_e": 2.52}, "Sc": {"coordination": 5.9, "bond_A": 2.182, "bader_charge_e": 1.89}, "N": {"coordination": 5.8, "bond_A": 2.133, "bader_charge_e": -2.2}}}, "r²SCAN": {"a_A": 4.297}, "PBEsol": {"a_A": 4.283}, "LDA": {"a_A": 4.248}, "gap_eV": {"r²SCAN+rVV10": 1.25, "r²SCAN": 1.28, "PBEsol": 0.78, "LDA": 0.7, "HSE06": 1.99}, "last_filled_and_first_empty_levels'_shifts_from_the_wurtzite_phase_eV": {"HSE06": [0.76, -0.84]}}, "zinc blende": {"search": "PET-MAD relaxed 51 starts, of which 51 kept this phase, and r²SCAN+rVV10 refined 2.", "r²SCAN+rVV10": {"a_A": 4.614, "volume_per_cation_site_A3": 24.55, "by_element": {"Al": {"coordination": 4.0, "bond_A": 1.92, "bader_charge_e": 2.48}, "Sc": {"coordination": 4.0, "bond_A": 2.081, "bader_charge_e": 1.86}, "N": {"coordination": 3.8, "bond_A": 1.983, "bader_charge_e": -2.17}}}, "r²SCAN": {"a_A": 4.621}, "PBEsol": {"a_A": 4.61}, "LDA": {"a_A": 4.572}, "gap_eV": {"r²SCAN+rVV10": 3.1, "r²SCAN": 3.13, "PBEsol": 2.66, "LDA": 2.64, "HSE06": 3.9}, "last_filled_and_first_empty_levels'_shifts_from_the_wurtzite_phase_eV": {"HSE06": [-0.63, -0.33]}}}, "r²SCAN+rVV10_structure_of_the_wurtzite_phase": {"cell_A": [[10.154, 0.0, 0.0], [0.0, 11.725, 0.0], [0.0, 0.0, 9.632]], "fractional_positions": {"Al": "0.9943 0.0057 0.0048; 0.1649 0.2420 0.0033; 0.9969 0.0120 0.5057; 0.1500 0.2547 0.5080; 0.9940 0.1746 0.7599; 0.1553 0.4096 0.7596; 0.9918 0.6639 0.2629; 0.9899 0.4919 0.5140; 0.9942 0.6590 0.7473; 0.3383 0.1771 0.2667; 0.5033 0.4113 0.2664; 0.5135 0.2501 0.5096; 0.5134 0.9218 0.2610; 0.5078 0.9212 0.7504; 0.8334 0.2511 0.0004; 0.6727 0.0064 0.5106; 0.8336 0.2500 0.5128; 0.6744 0.1681 0.7568; 0.8292 0.4130 0.7551; 0.6646 0.4924 0.0038; 0.8332 0.9118 0.2675; 0.6793 0.4985 0.5085; 0.8320 0.7382 0.5083; 0.6774 0.6600 0.7613", "Sc": "0.9970 0.1651 0.2433; 0.1579 0.4114 0.2388; 0.9909 0.4967 0.9854; 0.1580 0.7522 0.9986; 0.1607 0.9241 0.2434; 0.1519 0.7509 0.4907; 0.1636 0.9246 0.7447; 0.3387 0.0096 0.0025; 0.5006 0.2540 0.9912; 0.3409 0.0056 0.4853; 0.3298 0.1725 0.7303; 0.5081 0.4194 0.7325; 0.3345 0.4922 0.9938; 0.5038 0.7517 0.9866; 0.3349 0.6669 0.2500; 0.3247 0.4875 0.4905; 0.5151 0.7515 0.5010; 0.3282 0.6653 0.7369; 0.6790 0.9992 0.9915; 0.6660 0.1634 0.2470; 0.8280 0.4176 0.2498; 0.8407 0.7534 0.9945; 0.6706 0.6643 0.2389; 0.8390 0.9168 0.7284", "N": "0.9797 0.9945 0.2033; 0.1791 0.2362 0.2004; 0.9926 0.1705 0.4591; 0.1409 0.4098 0.4556; 0.0008 0.0227 0.7002; 0.1442 0.2571 0.7032; 0.9973 0.1686 0.9615; 0.1605 0.3993 0.9624; 0.9922 0.5132 0.1995; 0.1519 0.7459 0.2290; 0.9830 0.6508 0.4620; 0.1531 0.9297 0.4642; 0.9951 0.4938 0.7172; 0.1483 0.7480 0.7121; 0.9998 0.6642 0.9410; 0.1580 0.9305 0.9749; 0.3539 0.0131 0.2322; 0.4915 0.2562 0.2141; 0.3325 0.1899 0.4715; 0.5195 0.4112 0.4707; 0.3468 0.9946 0.7063; 0.5180 0.2445 0.7088; 0.3227 0.1760 0.9447; 0.5105 0.4229 0.9457; 0.3426 0.4894 0.2294; 0.5011 0.7648 0.2157; 0.3342 0.6664 0.4772; 0.5225 0.9249 0.4586; 0.3142 0.4879 0.7148; 0.5201 0.7526 0.7239; 0.3294 0.6655 0.9649; 0.5042 0.9219 0.9461; 0.6759 0.9865 0.2108; 0.8314 0.2518 0.1950; 0.6735 0.1668 0.4651; 0.8326 0.4102 0.4683; 0.6627 0.0091 0.7099; 0.8325 0.2515 0.7107; 0.6791 0.1716 0.9567; 0.8168 0.4071 0.9537; 0.6499 0.4904 0.2006; 0.8463 0.7564 0.2142; 0.6808 0.6551 0.4554; 0.8361 0.9152 0.4728; 0.6847 0.5065 0.7035; 0.8337 0.7352 0.7071; 0.6742 0.6513 0.9635; 0.8519 0.9222 0.9409"}}, "notes_on_the_results": {"doubts": ["In PBEsol, the wurtzite phase flattened into the non-polar layered structure. It ended with a mean buckling of -0.01 Å, 24 columns flat, and its atoms 0.11 Å rms sideways from their sites.", "In LDA, the wurtzite phase flattened into the non-polar layered structure. It ended with a mean buckling of -0.01 Å, 24 columns flat, and its atoms 0.11 Å rms sideways from their sites."]}, "run_times": ["one phase's search with PET-MAD, and its r²SCAN+rVV10 relaxations in our DFT code, 3 runs (96 atoms): 143 to 191 s each on 4 vCPUs (AMD EPYC).", "one phase's search with PET-MAD, and its r²SCAN+rVV10 relaxations in our DFT code, 3 runs (96 atoms): 120 to 192 s each on 8 vCPUs (AMD EPYC).", "one route's r²SCAN+rVV10 relaxations and elastic bands in our DFT code, with starts and steps from PET-MAD (96 atoms): 1,036 s on 4 vCPUs (AMD EPYC).", "r²SCAN+rVV10 single points in our DFT code, with a search for lower electronic states and Bader charges (96 atoms): 422 s on 16 vCPUs (AMD EPYC).", "the phases, bands and saddle relaxed again in r²SCAN, in our DFT code, with steps from PET-MAD (96 atoms): 824 s on 8 vCPUs (AMD EPYC).", "r²SCAN single points in our DFT code, with a search for lower electronic states (96 atoms): 183 s on 16 vCPUs (AMD EPYC).", "the phases, bands and saddle relaxed again in PBEsol, in our DFT code, with steps from PET-MAD (96 atoms): 209 s on 8 vCPUs (AMD EPYC).", "PBEsol single points in our DFT code, with a search for lower electronic states (96 atoms): 27 s on 16 vCPUs (AMD EPYC).", "the phases, bands and saddle relaxed again in LDA, in our DFT code, with steps from PET-MAD (96 atoms): 186 s on 8 vCPUs (AMD EPYC).", "LDA single points in our DFT code, with a search for lower electronic states (96 atoms): 63 s on 16 vCPUs (AMD EPYC).", "HSE06 single points in our DFT code, with a search for lower electronic states (96 atoms): 68 s on one H200."]}